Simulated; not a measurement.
{"formula": "C11H12O3", "space_group": "C2", "property": "relaxed structure and formation energy", "method": {"name": "r²SCAN+rVV10", "program": "dft", "known_error": "On molecular and organic crystals with hydrogen in our tests, none with a Hubbard U, it put 14 formation energies 0.1 eV per atom below their measured enthalpies, and made volumes 5% too small, on average. Its competing phases and elements may have used any of our builds. Put on one zero, their energies agreed within 0.13 meV per atom in nine of ten, but about one magnetic run in fifty ended in another state."}, "notes": ["The hull is built from a list of measured and predicted phases of these elements, in the same method. Most of those were relaxed by a learned potential and then loosely by DFT, which in a few left the potential's cell as it was.", "The formation energy leaves out zero-point energy, which matters with so much hydrogen.", "The cohesive energy is relative to free atoms, and not to free molecules.", "An organic compound can lie far above the hull and still keep, since its bonds change only over high barriers.", "The groups are judged by their atoms' distances, and leave out bonds to metals.", "A label such as C1 counts that element's sites, in the structure's order.", "The formation energy is relative to graphite, H₂ molecules and O₂ molecules.", "Our list of phases has no other structure of this formula, so none was compared.", "In a crystal of molecules, the gap in r²SCAN+rVV10 was typically 35 to 45% narrower than by G₀W₀ in our tests."], "structure": {"cell": {"a": 31.974, "b": 3.731, "c": 7.378, "beta": 98.33}, "sites": [["C", "4c", 0.0378, -0.0006, 0.3429], ["C", "4c", 0.0575, 0.5, 0.8642], ["C", "4c", 0.0868, 0.2506, 0.1642], ["C", "4c", 0.0944, 0.4154, -0.0017], ["C", "4c", 0.1201, 0.1832, 0.3038], ["C", "4c", 0.1362, 0.4964, 0.9739], ["C", "4c", 0.1448, 0.6828, 0.8026], ["C", "4c", 0.1615, 0.2584, 0.2807], ["C", "4c", 0.1698, 0.4109, 0.1135], ["C", "4c", 0.1957, 0.1586, 0.4323], ["C", "4c", 0.2133, 0.4599, 0.0769], ["H", "4c", 0.0044, 0.9309, 0.3196], ["H", "4c", 0.0269, 0.4791, 0.9164], ["H", "4c", 0.0443, 0.1882, 0.4565], ["H", "4c", 0.0566, 0.7582, 0.3739], ["H", "4c", 0.1141, 0.0574, 0.4296], ["H", "4c", 0.1197, 0.8734, 0.7571], ["H", "4c", 0.1447, 0.4916, 0.6899], ["H", "4c", 0.175, 0.8222, 0.822], ["H", "4c", 0.1827, 0.0099, 0.5381], ["H", "4c", 0.2121, 0.3944, 0.4947], ["H", "4c", 0.217, 0.4892, 0.9318], ["H", "4c", 0.2199, -0.0039, 0.3818], ["O", "4c", 0.0467, 0.1589, 0.1754], ["O", "4c", 0.058, 0.5904, 0.7049], ["O", "4c", 0.2449, 0.4605, 0.1925]], "relaxed_in": "r²SCAN+rVV10", "before_relaxation": {"source": "a measured one from the Crystallography Open Database", "space_group": "C2", "cell": {"a": 32.676, "b": 3.964, "c": 7.502, "beta": 98.47}, "sites": [["C", "4c", 0.041, 0, 0.3483], ["C", "4c", 0.0587, 0.4727, 0.8768], ["C", "4c", 0.0893, 0.2387, 0.1704], ["C", "4c", 0.0956, 0.3974, 0.0077], ["C", "4c", 0.122, 0.1697, 0.3034], ["C", "4c", 0.1363, 0.4763, 0.9818], ["C", "4c", 0.1438, 0.639, 0.8086], ["C", "4c", 0.162, 0.2476, 0.2803], ["C", "4c", 0.1694, 0.398, 0.1186], ["C", "4c", 0.1963, 0.1591, 0.432], ["C", "4c", 0.2119, 0.4755, 0.0871], ["H", "4c", 0.0124, 0.9359, 0.3351], ["H", "4c", 0.0334, 0.419, 0.9128], ["H", "4c", 0.0469, 0.1566, 0.4464], ["H", "4c", 0.058, 0.8033, 0.3727], ["H", "4c", 0.1171, 0.0691, 0.4101], ["H", "4c", 0.1215, 0.7905, 0.7674], ["H", "4c", 0.1454, 0.468, 0.7192], ["H", "4c", 0.1694, 0.7623, 0.8285], ["H", "4c", 0.1851, 0.0292, 0.5214], ["H", "4c", 0.2084, 0.3625, 0.4857], ["H", "4c", 0.2148, 0.5395, 0.9705], ["H", "4c", 0.2171, 0.0295, 0.385], ["O", "4c", 0.0495, 0.1563, 0.1847], ["O", "4c", 0.0569, 0.5921, 0.7321], ["O", "4c", 0.2427, 0.4663, 0.1922]]}}, "values": {"formation_energy_eV_per_atom": -0.23, "energy_above_hull_meV_per_atom": 213, "cohesive_energy_eV_per_atom": 4.9, "band_gap_eV": 2.48, "gap_is_direct": false, "least_direct_gap_eV": 2.83, "density_g_per_cm3": 1.47, "volume_Å3_per_atom": 8.37, "magnetic_order": "none", "covalent_groups_of_non_metals_per_formula_unit": {"C11H12O3": 1}, "dimensions_of_bonding": 0, "is_polar": true, "nearest_neighbours_Å": {"C–H": 1.08, "C–O": 1.22, "C–C": 1.39}, "neighbours": {"C1": "3 H at 1.09 Å and 1 O at 1.44 Å", "C2 and C11": "1 H at 1.10 Å, 1 O at 1.22 Å and 1 C at 1.46 to 1.47 Å (O–C–C 126°)", "C3": "1 O at 1.34 Å and 2 C at 1.39 and 1.42 Å", "C4, C6, C8 and C9": "3 C at 1.39 to 1.50 Å", "C5": "1 H at 1.08 Å and 2 C at 1.39 Å (C–C–C 121°)", "C7 and C10": "3 H at 1.09 to 1.10 Å and 1 C at 1.49 to 1.50 Å", "H1, H2, H3, H4, H5, H6, H7, H8, H9, H10, H11 and H12": "1 C at 1.08 to 1.10 Å", "O1": "2 C at 1.34 and 1.44 Å (118° apart)", "O2 and O3": "1 C at 1.22 Å"}, "lowest_mixture_of_other_formulas": [{"formula": "C", "share_of_atoms": 0.365}, {"formula": "H2O", "space_group": "R-3", "share_of_atoms": 0.346, "formation_energy_eV_per_atom": -1.067, "structure_is_from": "the Materials Project"}, {"formula": "CH4", "space_group": "I-43m", "share_of_atoms": 0.288, "formation_energy_eV_per_atom": -0.258, "structure_is_from": "the Materials Project"}], "energy_above_that_mixture_meV_per_atom": 213}, "measured": ["Measured at an unlisted temperature: a = 32.676 Å, b = 3.964 Å, c = 7.502 Å and β = 98.47° (New J.Chem.(Nouv.J.Chim.), 2004; COD 7050361). The relaxed volume is 9.4% smaller. In the measured cell, the relaxed fractional coordinates put every atom but H within 0.22 Å of its measured place, and every H within 0.39 Å. A measured place of H is often rough, above all where it was found with X-rays, which hardly see H and put it too near the atom that it is bonded to."], "notes_on_the_results": {"notes": ["DFT reaches this structure both by itself and after a learned potential has taken the relaxation's first steps. No distortion of lower symmetry was looked for, except any that an order of spins or orbitals brings, so the crystal may be unstable against one.", "Its volume ends 9% smaller than in the measured structure from which it began. The calculation leaves out thermal and zero-point expansion.", "The strongest bonds, judged by their lengths, form separate C₁₁H₁₂O₃ groups, and the shortest contact between those is H–H at 2.26 Å. Between atoms other than H it is C–O at 3.06 Å.", "No moments survive from a start with parallel spins.", "The band gap is indirect, from the zone-boundary point k = (1, 0, 0) to the zone-boundary point k = (0.5, 0.5, −0.5). The least direct gap lies at a point near k = (0.05, 0.28, 0.49). Here k is in the reciprocal axes of the conventional cell."]}, "run_times": {"relaxation_and_ground_state": ["The learned potential PET-MAD, first guess at the structure, which DFT may not use (52 atoms): 34 s on 4 vCPUs (Intel Xeon).", "r²SCAN+rVV10 single point, 2 runs (52 atoms, 36 k-points, spin-polarised): 24 to 25 s each on 16 vCPUs (Intel Xeon).", "r²SCAN+rVV10 relaxation, 5 runs (52 atoms): from 8 s (36 k-points, 2 steps) to 44 s (36 k-points, 14 steps) on 16 vCPUs, summing to 1.7 min.", "r²SCAN+rVV10 single point with band energies, 3 runs (52 atoms, 36 k-points): from 7 s (bands at 15 k-points) to 36 s (bands at 28 k-points) on 16 vCPUs, summing to 64 s.", "Together these used 59 vCPU-minutes."]}}